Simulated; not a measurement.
{"property": "energy of a planar fault", "host": "GaSb", "host_structure": "zinc-blende", "fault": "inclusion of four hexagonally stacked layers on (1 1 1)", "series": ["The inclusion of four hexagonally stacked layers on (1 1 1) in zinc-blende crystals", "Planar faults in zinc-blende GaSb"], "definition": "The energy is the excess over the perfect crystal, for each unit of the fault's area. The energy is the whole inclusion's, with both its faces.", "method": "r²SCAN, with plane waves and PAW, in a periodic cell of 32 atoms with no vacuum, and one fault in its 57 Å. The stacking defines the structure, so none was searched for. The atoms and the cell relaxed along the normal, keeping the threefold symmetry. The plane waves faded out smoothly about a cutoff of 360 eV, with Gaussian smearing of 0.01 eV, and energies are taken to zero width. It was relaxed on 6×6×1 k-points, and its energy is on 11×11×1. The DFT code's search for lower electronic states ran on each final structure, and included magnetic ones. HSE06, PBEsol and LDA repeated it as single points on r²SCAN's structures, at 300, 300 and 300 eV. The structures were scaled by 0.997 for PBEsol and 0.986 for LDA, which brings the pure host to that functional's own volume. HSE06 took the coarser mesh, and its energies add r²SCAN's change from that to the finer one. TASK gave band edges alone. There is no spin–orbit coupling, and no vibration or temperature. Neighbours are listed out to 3.24 Å, or to 1.22 times the nearest one's distance if that is more.", "known_errors": "Against measured intrinsic, I2 and single Shockley faults in 20 semiconductors, the median error was 10% (6 mJ/m²) in r²SCAN, 11% in HSE06, 18% in PBEsol and 29% in LDA. r²SCAN missed by a factor of 1.7 to 4.6 in ZnO, where it was low, and in GaN, InN, BeO, ZnS and ZnSe, where it was high. Other stackings' energies weren't checked. Cells half as long again moved 14 faults' energies by 1.2 mJ/m² (0.5%) on average, and at most by 9 (2.5%).", "fault_energy_mJ_per_m2": {"r2SCAN": 99.0, "HSE06": 88.6, "PBEsol": 93.4, "LDA": 98.2}, "agreement": "The methods agree on the sign. They span 10.4, or 11% of their mean size.", "band_edges": {"about": "These are one-electron levels of the repeated cell, with no exciton. Each shift is from the perfect crystal's edge, aligned by the atoms' potentials midway between faults, and a narrowing over the gap means that the bands overlap. r²SCAN looked for the edges at the crystal's valleys and along lines of the plane's zone, and the other functionals took its best k-points, which are in the cell's first two reciprocal vectors. A share is a level's within 8 Å of a fault's middle, where 31% of the atoms lie. A level that the fault binds weakly or repels depends on the faults' spacing, and on the field that their steps of potential leave between them. A shift away from the gap comes from the repetition, and a lone fault has none. Against 12 measured falls of an exciton's energy at stacking faults, HSE06's narrowing had a median error of 23% (0.03 eV). It was within 15% for six of seven faults in 4H-SiC and 78% too large for the (4,1) fault, and 31 to 52% too small in GaN, ZnO and GaAs. Other boundaries' levels weren't checked. Cells half as long again moved five narrowings by 0.02 eV (14%) on average, and more than doubled 3C-SiC's, which is polar.", "HSE06": {"perfect_gap_eV": 0.764, "narrowing_eV": 0.028, "last_filled_level": {"shift_eV": 0.045, "share_near_a_fault": 0.75, "k_in_the_plane": [0.0, 0.0]}, "first_empty_level": {"shift_eV": 0.017, "share_near_a_fault": 0.27, "k_in_the_plane": [0.0, 0.0]}}, "r2SCAN": {"perfect_gap_eV": 0.42, "narrowing_eV": 0.034, "last_filled_level": {"shift_eV": 0.052, "share_near_a_fault": 0.74, "k_in_the_plane": [0.0, 0.0]}, "first_empty_level": {"shift_eV": 0.018, "share_near_a_fault": 0.27, "k_in_the_plane": [0.0, 0.0]}}, "TASK": {"perfect_gap_eV": 0.866, "narrowing_eV": 0.029, "last_filled_level": {"shift_eV": 0.044, "share_near_a_fault": 0.7, "k_in_the_plane": [0.0, 0.0]}, "first_empty_level": {"shift_eV": 0.016, "share_near_a_fault": 0.26, "k_in_the_plane": [0.0, 0.0]}}, "agreement_on_the_narrowing": "The methods agree on the sign. They span 0.006, or 20% of their mean size."}, "rise_in_an_electron's_potential_energy_across_the_fault_towards_the_cation_face_eV": {"r2SCAN": -0.036, "HSE06": -0.031, "PBEsol": -0.037, "LDA": -0.041}, "at_the_fault_r2SCAN": {"energy_for_each_cell_of_the_plane_meV": 100.6, "area_of_that_cell_ang2": 16.28, "on_the_coarser_mesh_mJ_per_m2": 96.8, "expansion_along_the_normal_ang": 0.067, "before_relaxing_mJ_per_m2": 101, "layers_by_cubic_or_hexagonal_stacking": "cccccchhhhcccccc", "nearest_inequivalent_atoms": [{"element": "Sb", "height_ang": -4.01, "stacking": "hexagonal", "neighbours_ang": "3 Ga at 2.658, 1 Ga at 2.670", "bader_charge_e": -0.39}, {"element": "Ga", "height_ang": -3.11, "stacking": "hexagonal", "neighbours_ang": "3 Sb at 2.658, 1 Sb at 2.667", "bader_charge_e": 0.38}, {"element": "Sb", "height_ang": -0.45, "stacking": "hexagonal", "neighbours_ang": "3 Ga at 2.658, 1 Ga at 2.667", "bader_charge_e": -0.38}, {"element": "Ga", "height_ang": 0.45, "stacking": "hexagonal", "neighbours_ang": "3 Sb at 2.658, 1 Sb at 2.667", "bader_charge_e": 0.38}, {"element": "Sb", "height_ang": 3.11, "stacking": "hexagonal", "neighbours_ang": "3 Ga at 2.658, 1 Ga at 2.667", "bader_charge_e": -0.38}, {"element": "Ga", "height_ang": 4.01, "stacking": "hexagonal", "neighbours_ang": "3 Sb at 2.658, 1 Sb at 2.669", "bader_charge_e": 0.38}]}, "perfect_crystal_r2SCAN": {"space_group": "F-43m (216)", "unstrained_cell_to_which_the_indices_refer": {"a_ang": 6.132, "b_ang": 6.132, "c_ang": 6.132, "alpha": 90.0, "beta": 90.0, "gamma": 90.0}, "bulk_modulus_at_fixed_shape_and_sites_GPa": 54, "unstrained_gap_eV": 0.42, "atoms": [{"element": "Sb", "neighbours_ang": "4 Ga at 2.655", "bader_charge_e": -0.38}, {"element": "Ga", "neighbours_ang": "4 Sb at 2.655", "bader_charge_e": 0.38}]}, "structure_r2SCAN": {"space_group": "P3m1 (156)", "cell_ang": [[4.336, 0.0, 0.0], [2.168, 3.755, 0.0], [0.0, 0.0, 56.716]], "atoms_ang": ["Ga 0.000 0.000 -0.034", "Sb 0.000 0.000 2.622", "Ga 4.336 2.504 3.505", "Sb 4.336 2.504 6.161", "Ga 2.168 1.252 7.045", "Sb 2.168 1.252 9.701", "Ga 0.000 0.000 10.585", "Sb 0.000 0.000 13.241", "Ga 4.336 2.504 14.124", "Sb 4.336 2.504 16.780", "Ga 2.168 1.252 17.664", "Sb 2.168 1.252 20.318", "Ga 0.000 0.000 21.207", "Sb 0.000 0.000 23.877", "Ga 2.168 1.252 24.770", "Sb 2.168 1.252 27.436", "Ga 0.000 0.000 28.329", "Sb 0.000 0.000 30.996", "Ga 2.168 1.252 31.890", "Sb 2.168 1.252 34.559", "Ga 0.000 0.000 35.447", "Sb 0.000 0.000 38.100", "Ga 4.336 2.504 38.984", "Sb 4.336 2.504 41.640", "Ga 2.168 1.252 42.523", "Sb 2.168 1.252 45.179", "Ga 0.000 0.000 46.063", "Sb 0.000 0.000 48.719", "Ga 4.336 2.504 49.602", "Sb 4.336 2.504 52.259", "Ga 2.168 1.252 53.142", "Sb 2.168 1.252 55.798"]}, "run_times": ["r²SCAN relaxation of the perfect crystal, in the DFT code (2 atoms): 9 s on 8 vCPUs (AMD EPYC).", "r²SCAN relaxation of a fault, with single points of it and of the perfect crystal, in the DFT code (32 atoms): 256 s on 16 vCPUs (AMD EPYC).", "HSE06 single points on r²SCAN's structures, in the DFT code (32 atoms): 966 s on 16 vCPUs (AMD EPYC 9755).", "PBEsol search for the perfect crystal's volume, in the DFT code (2 atoms): 5 s on 8 vCPUs (AMD EPYC).", "PBEsol single points on r²SCAN's structures, in the DFT code (32 atoms): 256 s on 16 vCPUs (Intel Xeon).", "LDA search for the perfect crystal's volume, in the DFT code (2 atoms): 4 s on 8 vCPUs (AMD EPYC).", "LDA single points on r²SCAN's structures, in the DFT code (32 atoms): 113 s on 16 vCPUs (AMD EPYC).", "TASK single points on r²SCAN's structures, in the DFT code (32 atoms): 533 s on 16 vCPUs (AMD EPYC 9755)."]}